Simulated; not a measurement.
{"formula": "Cr2Fe3Rh4", "space_group": "C2/m", "property": "relaxed structure and formation energy", "method": {"name": "r²SCAN", "program": "dft", "known_error": "On magnetic metals in our tests, it missed measured formation enthalpies by 0.08 eV per atom and volumes by 2% on average. Its competing phases and elements may have used any of our builds. Put on one zero, their energies agreed within 0.13 meV per atom in nine of ten, but about one magnetic run in fifty ended in another state."}, "notes": ["A learned potential took the relaxation's first steps, and DFT finished it. No distortion of lower symmetry was looked for, except any that an order of spins or orbitals brings, so the crystal may be unstable against one.", "The hull is built from a list of measured and predicted phases of these elements, in the same method. Most of those were relaxed by a learned potential and then loosely by DFT, which in a few left the potential's cell as it was.", "In our tests the cohesive energies of 22 transition metals missed by 0.4 eV per atom on average, and a compound carries its elements' errors in proportion.", "The states at the Fermi level are averaged over about 0.1 eV.", "A label such as Fe1 counts that element's sites, in the structure's order.", "The formation energy is relative to antiferromagnetic bcc Cr, ferromagnetic bcc Fe and fcc Rh.", "Our list of phases has no other structure of this formula, so none was compared.", "r²SCAN puts the magnetic metals Cr, Fe and Co too low in energy beside many of their compounds, so one that has been made can seem unstable, most of all where that element is among its competing phases. In our tests, the formation energies of CoSb, Co₂P, Zr₂Co, HfCo₂, FeGe, FeSi and Cr₃Si lay about 0.1 to 0.2 eV per atom above measured ones, but those of Pt's alloys with Cr or Fe (CrPt₃, FePt, FePt₃ and Fe₃Pt) lay about as far below.", "r²SCAN can give a metal moments that are too large, or that the real one lacks, and can choose the wrong order."], "structure": {"cell": {"a": 8.563, "b": 2.731, "c": 11.08, "beta": 111.83}, "sites": [["Cr", "4i", 0.4435, 0, 0.7752], ["Fe", "2a", 0, 0, 0], ["Fe", "4i", 0.1124, 0, 0.4476], ["Rh", "4i", 0.2243, 0, 0.8906], ["Rh", "4i", 0.3311, 0, 0.3369]], "relaxed_in": "r²SCAN", "before_relaxation": {"source": "a calculated one from the Alexandria database", "space_group": "C2/m", "cell": {"a": 8.667, "b": 2.702, "c": 10.967, "beta": 112.51}, "sites": [["Cr", "4i", 0.4411, 0, 0.7757], ["Fe", "2a", 0, 0, 0], ["Fe", "4i", 0.1145, 0, 0.4446], ["Rh", "4i", 0.2197, 0, 0.8881], ["Rh", "4i", 0.3335, 0, 0.3383]]}}, "values": {"formation_energy_eV_per_atom": -0.041, "energy_above_hull_meV_per_atom": 149, "cohesive_energy_eV_per_atom": 4.79, "band_gap_eV": 0.0, "states_at_fermi_level_per_eV_per_atom": 0.79, "unenhanced_sommerfeld_coefficient_mJ_per_K2_per_mol_of_atoms": 1.86, "density_g_per_cm3": 9.43, "volume_Å3_per_atom": 13.36, "magnetic_order": "ferrimagnetic", "kind_of_order_is_decided_in_this_method": true, "net_moment_μB_per_formula_unit": 4.35, "dimensions_of_bonding": 3, "is_polar": false, "nearest_neighbours_Å": {"Fe–Fe": 2.59, "Fe–Rh": 2.59, "Cr–Rh": 2.6}, "neighbours": {"Cr": "6 Rh (2 at 2.60, 3 at 2.64 and 1 at 2.66 Å), 4 Fe (2 at 2.70 and 2 at 2.72 Å) and 2 Cr at 2.73 Å [cuboctahedron]", "Fe1": "6 Rh (4 at 2.60 and 2 at 2.62 Å), 4 Cr at 2.72 Å and 2 Fe at 2.73 Å [cuboctahedron]", "Fe2": "5 Fe (3 at 2.59 and 2 at 2.73 Å), 5 Rh (1 at 2.59, 2 at 2.63 and 2 at 2.64 Å) and 2 Cr at 2.70 Å [cuboctahedron]", "Rh1": "3 Fe (2 at 2.60 and 1 at 2.62 Å), 3 Cr at 2.64 Å and 6 Rh (2 at 2.67, 2 at 2.73 and 2 at 2.75 Å) [cuboctahedron]", "Rh2": "5 Fe (1 at 2.59, 2 at 2.63 and 2 at 2.64 Å), 3 Cr (2 at 2.60 and 1 at 2.66 Å) and 4 Rh (2 at 2.73 and 2 at 2.75 Å) [cuboctahedron]"}, "lowest_mixture_of_other_formulas": [{"formula": "FeRh", "space_group": "Pm-3m", "share_of_atoms": 0.667, "formation_energy_eV_per_atom": -0.235, "structure_is_from": "the Materials Project"}, {"formula": "CrRh", "space_group": "P4/mmm", "share_of_atoms": 0.222, "formation_energy_eV_per_atom": -0.15, "structure_is_by_analogy": true}, {"formula": "Cr", "share_of_atoms": 0.111}], "energy_above_that_mixture_meV_per_atom": 149}, "run_times": {"relaxation_and_ground_state": ["The learned potential PET-OMat, first guess at the structure, which DFT may not use (9 atoms): 13 s on 4 vCPUs (AMD EPYC).", "r²SCAN single point, 2 runs (9 atoms): 21 s (108 k-points, spin-polarised) and 24 s (400 k-points, light settings) on 4 vCPUs (Intel Xeon).", "r²SCAN single point, 34 runs (spin-polarised): from 6 s (9 atoms, 400 k-points, light settings) to 53 s (18 atoms, 200 k-points, light settings) on 16 vCPUs, summing to 14 min.", "r²SCAN relaxation, 5 runs (spin-polarised): from 31 s (9 atoms, 405 k-points, 7 steps) to 2.6 min (18 atoms, 168 k-points, 8 steps) on 16 vCPUs (Intel Xeon), summing to 6.7 min.", "r²SCAN single point with band energies, 2 runs (9 atoms, 756 k-points, spin-polarised): 42 s (bands at 266 k-points) and 43 s (bands at 267 k-points) on 16 vCPUs (Intel Xeon).", "Together these used 6.1 vCPU-hours."]}}